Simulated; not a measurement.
{"material": "amorphous SiO₂/largely crystalline HfO₂ with an oxide layer of 75% Nb and 25% Li", "family": "dipole layers between amorphous silica and largely crystalline hafnia", "design": {"dopant": "Li", "codopant": "Nb", "share": 75}, "added_cations_1e14_per_cm2": {"Li": 1.81, "Nb": 5.44}, "method": "Learned potentials made this structure. NEP89 quenched the two films, and PET-MAD relaxed them, and then, with every mass set to 25 u, melted the middle of the stack at 5000 K, held it at 3200 K for 4.5 ps, cooled it to 1400 K in 9 ps and then to 100 K, and relaxed it. r²SCAN at 500 eV (PAW, Γ point, dipole correction) then relaxed it for up to 12 steps, towards 0.12 eV/Å. Atoms tagged 0 stayed where the potentials put them, and those tagged 2 moved as one body. The undoped stacks' and crystalline oxides' values were calculated beforehand in the DFT code, with the same PAW files. A threshold shift is the vacuum step of a blank, which is the same stack with a layer of HfO₂, less this stack's.", "check_against_measurements": "This method missed its check: for six elements, differences between mean shifts were 0.32 V off, where 0.25 was allowed and predicting no change gives 0.44. That supports a large change's direction, and not its size. The other quantities are unchecked. No measured shift was compared for Li. No measured shift was compared for Nb.", "limits": "There is no silicon channel, gate metal or fixed charge, and the layer was put at the interface by hand. The potentials have no explicit long-range electrostatics. PET-MAD's energies favour large dipoles more than r²SCAN's do, so it probably exaggerates differences between layers. The slab's free faces can set its gap. The melt's height is fixed by an assumed volume for each oxide, which the added thickness mostly repeats.", "note": "This is one small glass. Its step scatters from glass to glass by 0.6 to 1.2 V, depending on the layer, so only the mean of many is a prediction. A state's shares are as the DFT code divides it among the atoms, and another division would give other shares.", "zero_of_the_shifts": "The blank only adds HfO₂ to HfO₂, which should shift nothing, yet its vacuum step lies 0.26 ± 0.05 V from that of the stack with no layer, for an unknown cause. So the zero of these shifts is unsure by about that much, and those from the blank were mostly more negative than the measured ones.", "threshold_shift_of_all_cells_V": {"mean": -0.38, "standard_error": 0.066, "cells": 128, "mean_from_the_stack_with_no_layer": -0.116}, "r2SCAN": {"vacuum_step_hafnia_less_silica_eV": -0.907, "slab_gap_eV": 2.703, "highest_filled_state_shares": {"Si": 0.0, "O": 0.94, "Hf": 0.06, "Nb": 0.0, "Li": 0.0}, "lowest_empty_state_shares": {"Si": 0.0, "O": 0.3, "Hf": 0.03, "Nb": 0.66, "Li": 0.0}, "threshold_shift_V": -0.254, "largest_force_left_eV_per_angstrom": 0.115, "dopants": {"Li": {"effective_coordination_number": 4.35, "oxygen_bond_angstrom": 2.077, "share_of_its_oxygens_on_Si": 0.22, "share_of_its_oxygens_on_Hf": 0.44}, "Nb": {"effective_coordination_number": 4.49, "oxygen_bond_angstrom": 1.91, "share_of_its_oxygens_on_Si": 0.25, "share_of_its_oxygens_on_Hf": 0.5}}, "Si_O_Si_bridges": 45, "oxygens_on_one_Si": 6, "O_O_bonds": 0}, "structure_from_the_learned_potentials": {"cell_angstrom": [10.5, 10.5, 30.0], "elements": "Si Si O O Si O Si O Si Si O O O O O O Si O O Si O O Si O O O O O Si O O O O Si O O Si Si O O Si O Si Si O O Si Si O O O O O O Si O O O O O O O Si O O Si O Si Si O O Si O O O O O O Hf O Hf O O O Hf O O O O O O O Hf O O Hf O O O Hf O Hf Hf Hf Hf O Hf O Hf Hf O Hf O O O O O Hf O O Hf Hf O O Hf Hf O O O O O O O O O Hf Hf O O O Hf O Hf Hf O Nb O Nb Nb Li Nb O Nb O Nb O O O O O O O O O Li O O O", "tags": "010100001110000111011110010011111110011000011100010101100011100111101110222111122111211111221222111121221221211221212112212121111211122211211112111111111111111111111111", "positions_angstrom": [[4.026, 0.804, 6.399], [8.048, 3.601, 12.187], [7.85, 9.579, 5.553], [7.775, 6.336, 10.151], [6.425, 9.243, 6.31], [7.815, 1.216, 8.767], [9.622, 6.257, 6.228], [5.628, 2.714, 9.046], [4.981, 7.823, 11.276], [1.722, 3.231, 10.491], [1.816, 5.597, 12.154], [0.784, 2.546, 5.708], [5.471, 4.987, 5.759], [0.204, 5.222, 5.528], [9.85, 6.064, 7.847], [5.636, 7.764, 9.769], [6.96, 2.111, 9.83], [1.996, 9.733, 9.583], [6.724, 6.075, 7.82], [6.372, 6.362, 9.35], [0.431, 4.15, 9.986], [3.243, 3.852, 10.286], [0.462, 2.939, 13.352], [9.876, 7.841, 5.881], [8.093, 5.905, 5.718], [4.562, 9.247, 11.976], [2.8, 4.302, 5.647], [1.184, 4.244, 7.721], [7.722, 6.608, 11.744], [6.498, 1.123, 11.032], [1.434, 6.378, 9.5], [1.914, 1.848, 9.669], [6.715, 2.941, 12.876], [4.584, 3.971, 9.36], [5.495, 5.146, 9.98], [3.598, 0.368, 7.932], [8.024, 10.09, 8.676], [2.069, 6.683, 10.985], [2.561, 2.319, 16.313], [4.524, 2.376, 6.243], [1.084, 0.961, 6.011], [5.212, 10.276, 5.926], [9.383, 9.387, 6.123], [8.925, 9.291, 11.486], [9.396, 3.013, 12.885], [9.112, 8.621, 14.88], [1.238, 4.073, 6.109], [2.177, 0.593, 8.721], [4.113, 4.438, 7.9], [4.346, 1.44, 12.345], [6.049, 7.687, 5.912], [3.653, 6.958, 11.006], [2.629, 0.649, 5.53], [8.067, 9.406, 10.128], [5.971, 1.539, 12.52], [6.734, 9.429, 7.913], [9.28, 9.691, 7.728], [1.032, 0.646, 7.599], [7.895, 3.243, 10.58], [1.381, 2.842, 12.018], [1.372, 8.033, 11.53], [10.432, 10.447, 5.43], [4.257, 4.004, 6.342], [8.388, 10.149, 12.724], [8.031, 5.205, 12.481], [1.362, 9.56, 11.05], [10.324, 9.985, 11.106], [0.467, 5.274, 8.741], [3.704, 10.483, 12.647], [8.858, 7.739, 12.006], [2.209, 10.464, 12.065], [6.55, 6.152, 6.226], [5.462, 9.741, 23.758], [7.927, 8.321, 22.416], [2.912, 9.864, 23.872], [6.36, 8.562, 14.978], [8.578, 0.772, 18.164], [9.154, 5.319, 18.735], [0.46, 4.513, 19.525], [10.435, 9.892, 23.915], [9.763, 1.318, 23.562], [8.087, 7.801, 17.533], [0.19, 8.172, 21.808], [4.003, 5.757, 18.66], [9.53, 4.655, 23.429], [1.18, 6.383, 20.099], [2.866, 0.068, 17.133], [5.778, 8.268, 18.816], [6.482, 5.166, 18.532], [0.19, 4.692, 21.752], [3.023, 6.522, 23.799], [7.951, 4.47, 22.245], [2.638, 1.801, 18.387], [0.527, 2.981, 23.708], [8.396, 6.347, 23.89], [6.683, 9.926, 22.189], [6.473, 5.759, 16.127], [0.803, 1.597, 14.254], [5.149, 5.436, 21.63], [0.738, 8.346, 19.615], [5.491, 1.265, 21.953], [2.532, 6.525, 17.506], [4.166, 8.204, 23.31], [1.856, 2.977, 22.183], [5.638, 1.632, 19.82], [2.679, 8.231, 21.896], [1.568, 9.927, 22.265], [9.451, 3.009, 19.92], [4.218, 1.018, 23.563], [10.09, 0.973, 19.595], [9.456, 9.381, 19.497], [9.588, 7.996, 23.467], [0.336, 6.407, 23.771], [5.411, 8.153, 21.56], [2.757, 4.769, 21.955], [1.077, 9.528, 15.529], [5.744, 1.708, 24.57], [5.365, 6.621, 19.882], [1.304, 10.15, 20.208], [8.614, 2.927, 24.271], [6.892, 6.296, 22.372], [7.736, 4.16, 19.996], [8.002, 0.837, 22.841], [0.691, 1.408, 18.1], [4.286, 4.905, 23.464], [5.116, 7.037, 15.286], [1.537, 6.828, 15.357], [7.034, 2.669, 18.713], [8.772, 3.487, 16.634], [3.443, 2.982, 23.633], [0.086, 1.176, 21.802], [0.519, 7.744, 17.661], [9.495, 6.106, 15.973], [5.515, 6.734, 23.746], [2.696, 1.113, 22.041], [1.65, 6.431, 22.201], [5.066, 4.325, 17.292], [3.762, 5.42, 16.109], [5.975, 4.26, 24.25], [1.73, 2.945, 20.03], [7.535, 9.546, 18.583], [6.907, 10.485, 20.265], [4.232, 9.472, 18.123], [6.804, 2.774, 23.331], [3.396, 10.392, 14.278], [2.573, 5.314, 13.916], [7.316, 6.308, 20.433], [8.136, 6.008, 17.215], [0.064, 7.91, 15.832], [2.72, 8.448, 14.854], [7.608, 9.852, 14.434], [4.353, 2.938, 18.599], [2.08, 0.759, 15.418], [3.745, 6.949, 13.88], [7.643, 2.123, 16.9], [3.936, 8.047, 16.516], [3.894, 0.527, 19.472], [6.207, 0.471, 13.692], [0.901, 4.193, 14.311], [5.982, 0.176, 17.819], [6.385, 3.128, 21.04], [6.218, 7.171, 12.191], [6.05, 2.895, 16.267], [3.726, 4.085, 13.673], [0.091, 4.388, 16.118], [8.069, 0.67, 15.628], [2.762, 8.18, 18.848], [1.335, 4.902, 17.767]]}, "structure_after_r2SCAN": {"cell_angstrom": [10.5, 10.5, 30.0], "elements": "Si Si O O Si O Si O Si Si O O O O O O Si O O Si O O Si O O O O O Si O O O O Si O O Si Si O O Si O Si Si O O Si Si O O O O O O Si O O O O O O O Si O O Si O Si Si O O Si O O O O O O Hf O Hf O O O Hf O O O O O O O Hf O O Hf O O O Hf O Hf Hf Hf Hf O Hf O Hf Hf O Hf O O O O O Hf O O Hf Hf O O Hf Hf O O O O O O O O O Hf Hf O O O Hf O Hf Hf O Nb O Nb Nb Li Nb O Nb O Nb O O O O O O O O O Li O O O", "tags": "010100001110000111011110010011111110011000011100010101100011100111101110222111122111211111221222111121221221211221212112212121111211122211211112111111111111111111111111", "positions_angstrom": [[4.026, 0.804, 6.399], [7.991, 3.58, 12.179], [7.85, 9.579, 5.553], [7.76, 6.334, 10.144], [6.425, 9.243, 6.31], [7.815, 1.216, 8.767], [9.622, 6.257, 6.228], [5.628, 2.714, 9.046], [4.949, 7.812, 11.249], [1.708, 3.229, 10.475], [1.774, 5.558, 12.134], [0.784, 2.546, 5.708], [5.471, 4.987, 5.759], [0.204, 5.222, 5.528], [9.85, 6.064, 7.847], [5.604, 7.753, 9.743], [6.944, 2.1, 9.822], [1.958, 9.728, 9.569], [6.724, 6.075, 7.82], [6.358, 6.356, 9.344], [0.414, 4.145, 9.974], [3.232, 3.852, 10.28], [0.401, 2.853, 13.301], [9.876, 7.841, 5.881], [8.093, 5.905, 5.718], [4.506, 9.231, 11.938], [2.8, 4.302, 5.647], [1.184, 4.244, 7.721], [7.697, 6.592, 11.736], [6.458, 1.108, 11.009], [1.422, 6.375, 9.504], [1.92, 1.852, 9.652], [6.657, 2.911, 12.862], [4.578, 3.966, 9.36], [5.491, 5.137, 9.982], [3.598, 0.368, 7.932], [8.024, 10.09, 8.676], [2.051, 6.662, 10.997], [2.39, 2.178, 16.27], [4.524, 2.376, 6.243], [1.084, 0.961, 6.011], [5.212, 10.276, 5.926], [9.383, 9.387, 6.123], [8.887, 9.263, 11.487], [9.335, 2.976, 12.859], [8.905, 8.528, 14.875], [1.238, 4.073, 6.109], [2.177, 0.593, 8.721], [4.113, 4.438, 7.9], [4.274, 1.436, 12.283], [6.049, 7.687, 5.912], [3.635, 6.927, 10.989], [2.629, 0.649, 5.53], [8.052, 9.389, 10.118], [5.893, 1.527, 12.478], [6.734, 9.429, 7.913], [9.28, 9.691, 7.728], [1.032, 0.646, 7.599], [7.863, 3.234, 10.576], [1.336, 2.804, 11.984], [1.368, 8.022, 11.539], [10.432, 10.447, 5.43], [4.257, 4.004, 6.342], [8.295, 10.096, 12.716], [7.975, 5.184, 12.476], [1.329, 9.542, 11.038], [10.29, 9.96, 11.13], [0.467, 5.274, 8.741], [3.66, 10.473, 12.619], [8.847, 7.708, 12.002], [2.167, 10.467, 12.033], [6.55, 6.152, 6.226], [5.178, 9.543, 23.674], [7.644, 8.124, 22.331], [2.628, 9.666, 23.787], [6.178, 8.478, 14.924], [8.326, 0.591, 18.073], [8.914, 5.143, 18.683], [0.205, 4.338, 19.438], [10.151, 9.694, 23.83], [9.48, 1.12, 23.477], [7.776, 7.538, 17.489], [-0.092, 7.975, 21.723], [3.774, 5.584, 18.506], [9.247, 4.457, 23.344], [0.92, 6.198, 20.011], [2.626, -0.096, 17.074], [5.521, 8.09, 18.767], [6.233, 4.952, 18.444], [-0.09, 4.505, 21.659], [2.739, 6.324, 23.715], [7.668, 4.272, 22.16], [2.408, 1.629, 18.329], [0.243, 2.783, 23.624], [8.113, 6.149, 23.805], [6.399, 9.728, 22.104], [6.248, 5.549, 16.034], [0.694, 1.485, 14.165], [4.857, 5.253, 21.532], [0.478, 8.158, 19.533], [5.208, 1.067, 21.868], [2.286, 6.372, 17.394], [3.883, 8.006, 23.225], [1.573, 2.779, 22.098], [5.394, 1.441, 19.75], [2.396, 8.033, 21.811], [1.284, 9.729, 22.181], [9.207, 2.817, 19.826], [3.935, 0.82, 23.478], [9.841, 0.792, 19.488], [9.201, 9.185, 19.371], [9.305, 7.799, 23.382], [0.053, 6.209, 23.686], [5.126, 7.955, 21.478], [2.473, 4.571, 21.87], [0.931, 9.387, 15.378], [5.46, 1.51, 24.486], [5.117, 6.417, 19.783], [1.033, 9.962, 20.119], [8.33, 2.729, 24.186], [6.609, 6.098, 22.288], [7.484, 3.963, 19.925], [7.718, 0.639, 22.756], [0.454, 1.239, 18.004], [4.002, 4.707, 23.379], [4.973, 6.936, 15.247], [1.381, 6.709, 15.281], [6.797, 2.466, 18.661], [8.468, 3.457, 16.603], [3.159, 2.784, 23.548], [-0.199, 0.987, 21.714], [0.295, 7.627, 17.551], [9.308, 5.988, 15.883], [5.231, 6.536, 23.662], [2.413, 0.915, 21.956], [1.366, 6.233, 22.117], [4.814, 4.144, 17.188], [3.52, 5.265, 15.971], [5.691, 4.062, 24.166], [1.476, 2.762, 19.942], [7.28, 9.347, 18.49], [6.658, 10.292, 20.178], [3.985, 9.29, 18.061], [6.52, 2.577, 23.246], [3.324, 10.342, 14.243], [2.533, 5.176, 13.898], [7.05, 6.111, 20.353], [7.928, 5.76, 17.104], [-0.113, 7.78, 15.726], [2.566, 8.315, 14.725], [7.432, 9.771, 14.381], [4.12, 2.765, 18.515], [1.936, 0.622, 15.351], [3.656, 6.858, 13.818], [7.419, 1.999, 16.848], [3.75, 7.903, 16.452], [3.651, 0.348, 19.407], [6.069, 0.411, 13.622], [0.85, 4.081, 14.281], [5.741, -0.025, 17.716], [6.102, 2.951, 20.959], [6.199, 7.182, 12.165], [5.797, 2.676, 16.214], [3.7, 3.981, 13.567], [-0.092, 4.269, 16.031], [7.898, 0.6, 15.557], [2.508, 7.993, 18.765], [1.089, 4.751, 17.678]]}, "run_times": ["melt and quench of 2 cells with the learned potential PET-MAD, 64 runs (168 atoms): 2,368 to 6,025 s each on 4 vCPUs (AMD EPYC, Intel Xeon).", "r²SCAN relaxation, 128 runs (168 atoms): 86 to 1,017 s each on 16 vCPUs (AMD EPYC, Intel Xeon).", "HSE06 single point, 4 runs (168 atoms): 381 to 480 s each on 16 vCPUs (AMD EPYC)."]}